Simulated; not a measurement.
{"formula": "TlAc3O6", "space_group": "Cmc2_1", "property": "orbital make-up of the electronic states", "method": {"name": "r²SCAN, with Löwdin's projections of the states", "program": "our DFT code", "known_error": "In our tests on 61 crystals, our DFT code and VASP agreed within 0.05 eV on a centre and 1 point on a share nine times in ten, but another choice of orbitals often changes a share by 10 to 60% of itself, and typically moves a centre by 0.1 eV, or by 0.3 for an early metal's d and 0.7 for a metal's p."}, "notes": ["Our DFT code projects the states on free atoms' orbitals, made orthogonal by Löwdin's method, and our own script averages over energy, so counts and shares are approximate.", "A shell's centre is the mean energy of the middle 80% of its filled states, over all its element's atoms, and its marks are the means around their 10% and 90% points. Its count includes its share of the bonds, so a formally empty shell has one too.", "What a shell has below the lowest energy that is counted, as in the 2s bands of N, O and F, is left out, so its count can be short.", "Energies are from the valence-band top, and states are counted down to −12 eV, or −17 for Tl 6s. A shell may have gaps between its marks, so its centre is a mean and needn't be a level. Weight in a distant band can pull a mark far out, and the centre too.", "The shares of the highest filled and the lowest empty state are means over any states that are degenerate with them. Those within 0.3 eV can differ, since a flatter band nearby can outweigh that state.", "The rest of the states lies in shells that aren't named, such as most elements' outer s, or in no orbital, as between the atoms. At the lowest empty state it is so large that the named shells are a poor description. Most metals' empty p shells aren't projected on, so their neighbours' counts and shares take in part of that weight.", "The d shell of Ac is wide enough to take in part of the neighbours' states, so its weight in the filled states can be too high.", "The f shell of Ac is empty in the free atom, so its count is mixed in from other states, and its weight in the filled states depends much on the projection.", "These states are calculated without spin–orbit coupling, which would split Tl 6p.", "The remaining notes are on the crystal's structure and ground state.", "The gap in r²SCAN is typically 20 to 30% too narrow, by our tests.", "With spin–orbit coupling a gap in r²SCAN is usually too narrow, so it needn't be nearer the real one than the gap without."], "values": {"filled_shells": {"Tl 6s": {"electrons_per_atom": 0.8, "centre_eV": -5.06, "lower_mark_eV": -5.3, "upper_mark_eV": -4.4}, "Tl 6p": {"electrons_per_atom": 0.8, "centre_eV": -2.14, "lower_mark_eV": -3.7, "upper_mark_eV": -1.0}, "Ac 6d": {"electrons_per_atom": 1.1, "centre_eV": -1.69, "lower_mark_eV": -4.2, "upper_mark_eV": -0.6}, "Ac 5f": {"electrons_per_atom": 0.4, "centre_eV": -1.23, "lower_mark_eV": -5.3, "upper_mark_eV": -0.3}, "O 2p": {"electrons_per_atom": 4.8, "centre_eV": -1.22, "lower_mark_eV": -3.0, "upper_mark_eV": -0.3}}, "shares_within_0.3_eV_of_the_valence_band_top_percent": {"O 2p": 87, "Ac 5f": 4, "Ac 6d": 2, "the rest": 6}, "shares_within_0.3_eV_of_the_conduction_band_bottom_percent": {"O 2p": 37, "Tl 6s": 22, "Ac 6d": 2, "Ac 5f": 2, "Tl 6p": 2, "the rest": 35}, "shares_of_the_highest_filled_state_percent": {"O 2p": 89, "Ac 5f": 4, "Ac 6d": 1, "the rest": 6}, "shares_of_the_lowest_empty_state_percent": {"O 2p": 34, "Tl 6s": 19, "Ac 5f": 2, "Ac 6d": 2, "Tl 6p": 2, "the rest": 42}}, "structure": {"cell": {"a": 9.831, "b": 12.345, "c": 6.052}, "sites": [["Tl", "4a", 0, 0.1811, 0], ["Ac", "4a", 0, 0.3964, 0.4351], ["Ac", "8b", 0.1972, 0.1079, 0.4777], ["O", "4a", 0, 0.0295, 0.1796], ["O", "4a", 0, 0.2186, 0.6606], ["O", "8b", 0.159, 0.4872, 0.7087], ["O", "8b", 0.1588, 0.2629, 0.1959]], "relaxed_in": "r²SCAN", "starting_structure": "a calculated one from the Alexandria database"}, "ground_state": {"method": "r²SCAN", "program": "our DFT code", "energy_above_hull_meV_per_atom": 0, "magnetic_order": "none"}, "run_times": {"this_property": ["Our DFT code, r²SCAN single point with density of states (20 atoms, 4×4×4 k-mesh, 576-point k-mesh for the density of states): 3.3 min on 16 vCPUs (Intel Xeon)."]}}